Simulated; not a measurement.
{"formula": "Li4CrO4", "space_group": "Cmcm", "property": "refractive index and optical absorption", "method": {"name": "r²SCAN+U by independent particles, moved to HSE06's gap, without excitons, local fields, phonons or spin–orbit coupling", "program": "dft", "known_error": "We have no test on magnets, and in our tests on 54 other crystals with direct gaps over 1.2 eV, it missed the refractive index measured below the gap by 3% on average."}, "notes": ["In a magnet one shift for all transitions is crude, and those within an ion's own shell, which colour many such crystals, are missing.", "The onsets share the error of HSE06's gap. In our tests on 44 magnetic insulators of 3d metals, HSE06 missed the measured gap, mostly an edge of absorption, by 0.7 eV on average, and was usually too wide.", "Coordinates of k are in the reciprocal axes of the conventional cell.", "The remaining notes are on the crystal's structure and ground state.", "In our tests on oxides, the gap in r²SCAN with a U missed measured ones by 0.5 eV on average, and was about as often too wide as too narrow.", "r²SCAN+U can choose the wrong magnetic order, or give one to a crystal that really has none."], "caution": "The crystal's structure or ground state is in some doubt; see the notes after the results.", "values": {"refractive_index_at_long_wavelengths": 1.8, "electronic_permittivity": 3.25, "refractive_index_at_589_nm": 1.84, "refractive_index_at_589_nm_by_polarisation": {"along a": 1.89, "along b": 1.79, "along c": 1.85}, "birefringence_at_long_wavelengths": 0.082, "birefringence_at_589_nm": 0.094, "abbe_number": 27, "onset_of_direct_absorption_at_1_per_μm_eV": 3.6, "onset_above_band_gap_eV": 0.27, "onset_of_direct_absorption_at_10_per_μm_eV": 3.69, "direct_absorption_at_589_nm_per_μm": 0, "efficiency_of_an_ideal_solar_cell_0.5_μm_thick_by_direct_absorption_percent": 0.8}, "structure": {"cell": {"a": 7.798, "b": 7.312, "c": 6.056}, "sites": [["Li", "8e", 0.1605, 0, 0], ["Li", "8g", 0.1476, 0.2733, 0.25], ["Cr", "4c", 0, 0.6603, 0.25], ["O", "8f", 0, 0.2039, 0.505], ["O", "8g", 0.1968, 0.5373, 0.25]], "relaxed_in": "r²SCAN+U (U = 1 eV on Cr)", "starting_structure": "a calculated one from the Materials Project"}, "ground_state": {"method": "r²SCAN+U", "program": "dft", "energy_above_hull_meV_per_atom": 17, "magnetic_order": "ferromagnetic", "kind_of_order_is_decided_in_this_method": false}, "notes_on_the_results": {"notes": ["Every transition is moved up by 1.61 eV, which makes the least direct gap 3.58 eV, as in HSE06. The band gap in HSE06 is 3.34 eV, and without phonons nothing is absorbed between the two.", "The transition across r²SCAN+U's least direct gap, at a point near k = (0, 0.33, 0), is weak: its Kane energy 2|p|²/m is 0.05 eV, as a mean over polarisations (0.00 along a, 0.00 along b and 0.16 along c). No transition at that point up to 3.0 eV higher has a mean Kane energy of 1 eV.", "Some polarisation reaches 1 per μm at 3.58 eV, and at 3.99 eV all of them do, a spread of 0.41 eV. By axis, it is first reached at 3.63 eV along a, 3.99 eV along b and 3.58 eV along c.", "Up to 11 eV, the mean ε₂, smoothed by 0.1 eV, has peaks of 0.88 at 3.8 eV, 0.51 at 4.7 eV and 5.6 at 8.1 eV.", "The remaining notes are on the crystal's structure and ground state.", "The magnetic order is undecided, since the lowest states are too close to rank with confidence.", "The gap depends on the order: in r²SCAN+U and on the same k-points, another state, with opposed spins and no net moment, has a gap that is 0.36 eV wider."]}, "run_times": {"this_property": ["HSE06 single point with band energies (18 atoms, 48 k-points, bands at 7 k-points, spin-polarised): 48 s on 16 vCPUs (Intel Xeon).", "r²SCAN+U single point with independent-particle optics (18 atoms, 216 k-points, 106 bands, k·p interpolation between the k-points, spin-polarised): 22 s on 16 vCPUs (AMD EPYC).", "r²SCAN+U single point with independent-particle optics (18 atoms, 216 k-points, 1 k-point for the optics, 34 empty bands, spin-polarised): 18 s on 16 vCPUs (Intel Xeon).", "Together these used 23 vCPU-minutes."]}}